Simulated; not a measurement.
{"formula": "Ca2ThPuN4", "space_group": "P2/m", "property": "Bader charges", "method": {"name": "r²SCAN, with Bader's analysis of the density", "program": "our DFT code", "known_error": "In our tests on over 100 crystals, our DFT code's and VASP's mean charges of an element differed by 0.01 e in the median, and by about 0.3 e at most, in perchlorates, where our DFT code's match a calculation with all the electrons."}, "notes": ["Sites are numbered by element in the order of the structure's list, and are given only where an element's atoms differ by 0.05 e or more.", "A Bader charge is not an oxidation state: in a salt it's usually smaller, and in an alloy it also counts how the atoms share the space.", "Our own script averages the atoms' charges, and gives any maximum of the density on a bond between two like atoms of a non-metal or metalloid to those atoms.", "The values leave out spin–orbit coupling.", "The remaining notes are on the crystal's structure and ground state.", "A partly filled 5f shell has several states in r²SCAN, and a calculation can end in one that is up to 0.1 eV per atom above the lowest, with another gap and another ranking of the magnetic orders.", "r²SCAN puts the filled 5f levels of plutonium too high and the empty ones too low, so the real gap may be much wider than r²SCAN's.", "r²SCAN can choose the wrong magnetic order, or give one to a crystal that really has none."], "caution": "The crystal's structure or ground state is in some doubt; see the notes after the results.", "values": {"mean_charges_e": {"Ca": 1.46, "Th": 2.31, "Pu": 2.01, "N": -1.81}, "charges_of_unlike_sites_e": {"N1": -1.85, "N2": -1.77}, "mean_basin_volumes_Å3": {"Ca": 12.7, "Th": 18.6, "Pu": 17.2, "N": 16.7}}, "structure": {"cell": {"a": 6.119, "b": 3.583, "c": 6.205, "beta": 109.92}, "sites": [["Ca", "1a", 0, 0, 0], ["Ca", "1f", 0, 0.5, 0.5], ["Th", "1e", 0.5, 0.5, 0], ["Pu", "1g", 0.5, 0, 0.5], ["N", "2m", 0.2726, 0, 0.7542], ["N", "2n", 0.2816, 0.5, 0.271]], "relaxed_in": "r²SCAN", "starting_structure": "a calculated one from the Alexandria database"}, "ground_state": {"method": "r²SCAN", "program": "our DFT code", "energy_above_hull_meV_per_atom": 20, "magnetic_order": "antiferromagnetic", "kind_of_order_is_decided_in_this_method": false}, "notes_on_the_results": {"notes": ["The remaining notes are on the crystal's structure and ground state.", "The ground state's moments on plutonium are the spins alone, without the orbital moments that spin–orbit coupling brings. The real moments on plutonium, and their order, may be quite different, or they may vanish.", "The magnetic order is undecided, since the lowest states are too close to rank with confidence.", "The gap depends on the order: in r²SCAN and on the same k-points, another state, with a net moment of 4.0 μB per formula unit, has a gap that is 0.32 eV narrower."]}, "run_times": {"this_property": ["Our DFT code, r²SCAN single point with Bader charges (16 atoms, 168 k-points, spin-polarised): 34 s on 16 vCPUs (Intel Xeon)."]}}